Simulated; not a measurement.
{"formula": "Y2Pt4SnSi3", "space_group": "P-4m2", "property": "relaxed structure and formation energy", "method": {"name": "r²SCAN", "program": "our DFT code", "known_error": "On alloys and other crystals with few anions or none in our tests, it missed measured formation enthalpies by 0.05 eV per atom and volumes by 1.5% on average. Its competing phases and elements may have used any of our builds. Put on one zero, their energies agreed within 0.13 meV per atom in nine of ten, but about one magnetic run in fifty ended in another state."}, "notes": ["A learned potential took the relaxation's first steps, and DFT finished it. No distortion of lower symmetry was looked for, except any that an order of spins or orbitals brings, so the crystal may be unstable against one.", "The values with spin–orbit coupling rest on a further run, with no atom moved. All the others leave it out. In our tests on six compounds, our DFT code and VASP differed by 0.01 eV per atom on average in the coupling's effect on the formation energy.", "The hull is built from a list of measured and predicted phases of these elements, in the same method. Most of those were relaxed by a learned potential and then loosely by DFT, which in a few left the potential's cell as it was.", "In our tests the cohesive energies of 22 transition metals missed by 0.4 eV per atom on average, and a compound carries its elements' errors in proportion.", "The states at the Fermi level are averaged over about 0.1 eV.", "A label such as Pt1 counts that element's sites, in the structure's order.", "The formation energy is relative to hcp Y (ferromagnetic in r²SCAN, unlike the real metal; the moments lower that metal by about 40 meV per Y atom), fcc Pt, grey Sn and diamond Si.", "Our list of phases has no other structure of this formula, so none was compared.", "r²SCAN puts grey tin, the reference for Sn, about 0.1 eV per atom too far below white tin, the metal (against the real difference in Mehl et al., arXiv:2010.07168). So a metal's formation energy can be about 0.1 eV too high for each Sn atom, as our fit to measured intermetallics also finds, with a wide scatter. That changes its energy above the hull only where elemental Sn is a competing phase."], "values": {"formation_energy_eV_per_atom": -1.047, "energy_above_hull_meV_per_atom": 67, "cohesive_energy_eV_per_atom": 5.87, "band_gap_eV": 0.0, "states_at_fermi_level_per_eV_per_atom": 0.51, "unenhanced_sommerfeld_coefficient_mJ_per_K2_per_mol_of_atoms": 1.2, "density_g_per_cm3": 10.59, "volume_Å3_per_atom": 18.2, "magnetic_order": "none", "formation_energy_with_spin_orbit_eV_per_atom": -1.034, "band_gap_with_spin_orbit_eV": 0.0, "states_at_fermi_level_with_spin_orbit_per_eV_per_atom": 0.5, "dimensions_of_bonding": 3, "is_polar": false, "nearest_neighbours_Å": {"Pt–Si": 2.35, "Pt–Sn": 2.61, "Y–Si": 3.15}, "neighbours": {"Y": "6 Si (4 at 3.15 and 2 at 3.48 Å), 8 Pt (4 at 3.18 and 4 at 3.23 Å) and 2 Sn at 3.48 Å [1 more Si at 3.81 Å]", "Pt1 and Pt2": "4 Si at 2.47 Å, 4 Pt at 2.94 Å and 4 Y at 3.23 Å", "Pt3": "3 Si (1 at 2.35 and 2 at 2.61 Å), 2 Sn at 2.61 Å and 4 Y at 3.18 Å", "Sn": "4 Pt at 2.61 Å, 4 Si at 2.94 Å and 4 Y at 3.48 Å [distorted cuboctahedron]", "Si1": "4 Pt at 2.61 Å, 4 Sn at 2.94 Å and 4 Y at 3.48 Å [distorted cuboctahedron]", "Si2": "5 Pt (1 at 2.35 and 4 at 2.47 Å) and 4 Y at 3.15 Å"}, "shortest_distances_of_other_pairs_Å": {"Si–Si": 3.97}, "lowest_mixture_of_other_formulas": [{"formula": "YPt2Si2", "space_group": "P4/nmm", "share_of_atoms": 0.75, "formation_energy_eV_per_atom": -1.167, "structure_is_from": "the Materials Project"}, {"formula": "YPtSn", "space_group": "P-62m", "share_of_atoms": 0.15, "formation_energy_eV_per_atom": -1.183, "structure_is_by_analogy": true}, {"formula": "PtSn", "space_group": "P6_3/mmc", "share_of_atoms": 0.1, "formation_energy_eV_per_atom": -0.607, "structure_is_from": "the Materials Project"}], "energy_above_that_mixture_meV_per_atom": 67}, "structure": {"cell": {"a": 4.159, "c": 10.524}, "sites": [["Y", "2g", 0, 0.5, 0.2354], ["Pt", "1a", 0, 0, 0], ["Pt", "1b", 0.5, 0.5, 0], ["Pt", "2g", 0, 0.5, 0.6502], ["Sn", "1c", 0.5, 0.5, 0.5], ["Si", "1d", 0, 0, 0.5], ["Si", "2g", 0, 0.5, 0.873]], "relaxed_in": "r²SCAN", "before_relaxation": {"source": "a calculated one from the Alexandria database", "space_group": "P-4m2", "cell": {"a": 4.248, "c": 10.314}, "sites": [["Y", "2g", 0, 0.5, 0.2358], ["Pt", "1a", 0, 0, 0], ["Pt", "1b", 0.5, 0.5, 0], ["Pt", "2g", 0, 0.5, 0.6483], ["Sn", "1c", 0.5, 0.5, 0.5], ["Si", "1d", 0, 0, 0.5], ["Si", "2g", 0, 0.5, 0.8764]]}}, "notes_on_the_results": {"notes": ["No lower state came from starting with parallel or opposed spins."]}, "run_times": {"relaxation_and_ground_state": ["The learned potential PET-MAD, first guess at the structure, which DFT may not use (10 atoms): 10 s on 4 vCPUs (Intel Xeon).", "Our DFT code, r²SCAN single point, 9 runs (10 atoms): from 11 s (196 k-points, light settings) to 25 s (486 k-points) on 4 vCPUs (AMD EPYC), summing to 2.6 min.", "Our DFT code, r²SCAN single point, 3 runs (20 atoms, spin-polarised, light settings): from 17 s (98 k-points) to 33 s (108 k-points) on 16 vCPUs (AMD EPYC), summing to 82 s.", "Our DFT code, r²SCAN relaxation (10 atoms, 200 k-points, 6 steps): 26 s on 4 vCPUs (AMD EPYC).", "Our DFT code, r²SCAN relaxation (10 atoms, 486 k-points, 5 steps): 17 s on 16 vCPUs (AMD EPYC).", "Our DFT code, r²SCAN single point with band energies (10 atoms, 256 k-points, bands at 126 k-points): 11 s on 16 vCPUs (AMD EPYC).", "Our DFT code, r²SCAN single point with density of states (10 atoms, 147 k-points, 1,176-point k-mesh for the density of states): 20 s on 4 vCPUs (AMD EPYC).", "Our DFT code, r²SCAN+SOC single point with density of states (10 atoms, 147 k-points, 1,176-point k-mesh for the density of states): 36 s on 16 vCPUs (AMD EPYC).", "Together these used 53 vCPU-minutes."]}}